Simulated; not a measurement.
{"formula": "C8H4CuN4NiS4", "space_group": "P4_2/mmc", "property": "magnetic moments under pressure", "method": {"name": "r²SCAN+rVV10, from cells of slightly less and more volume with the shape and atoms relaxed, at 0 K", "program": "dft", "known_error": "In our tests of r²SCAN on three strongly magnetic metals, the net moment's fall with pressure was within 12% of the measured one in two of them, but three times too small in YFe₂, and in 29 crystals whose d ln m/d ln V was 1 or more, another meta-GGA found no magnetic order in half, and typically differed by a factor of two in the rest."}, "notes": ["The remaining notes are on the crystal's structure and ground state.", "Without a U, r²SCAN+rVV10 can turn an insulating salt or complex with moments into a metal.", "r²SCAN+rVV10 can give a metal moments that are too large, or that the real one lacks, and can choose the wrong order."], "caution": "Some of these results are doubtful; see the notes after them.", "values": {"log_moment_slope_with_log_volume": null, "hydrostatic_bulk_modulus_GPa": 22.4}, "structure": {"cell": {"a": 6.797, "c": 16.152}, "sites": [["Cu", "2e", 0, 0, 0.25], ["Ni", "2c", 0, 0.5, 0], ["C", "8o", 0, 0.399, 0.3285], ["C", "8o", 0, 0.395, 0.1853], ["N", "8o", 0, 0.2961, 0.2569], ["H", "8o", 0, 0.3154, 0.3853], ["S", "8o", 0, 0.273, 0.0927]], "relaxed_in": "r²SCAN+rVV10", "starting_structure": "a measured one from the Crystallography Open Database"}, "ground_state": {"method": "r²SCAN+rVV10", "program": "dft", "energy_above_hull_meV_per_atom": 255, "magnetic_order": "ferromagnetic", "kind_of_order_is_decided_in_this_method": false}, "notes_on_the_results": {"notes": ["With 2% less and more volume (steps of 0.02 in ln V), and the shape and atoms relaxed, in the same magnetic order, the pressure changes by +0.47 and −0.42 GPa, which is a bulk modulus of 22.4 GPa. Each 1% of volume changes a by 0.20% and c by 0.61%.", "The integral of the spin density's size, which is 0.05 μB per atom, changes by +0.08% when squeezed and by −0.69% when stretched. Those make no single slope, as where the spin state changes. The squeezed side alone gives a d ln m/d ln V of −0.04 and the stretched side −0.35, and neither counts as a result.", "Its elastic constants didn't settle whether the structure is mechanically stable, and these results are for it with its symmetry kept.", "The remaining notes are on the crystal's structure and ground state.", "The magnetic order is undecided, since the lowest states are too close to rank with confidence.", "The ground state's Fermi level lies about 0.3 eV below a gap of about 0.7 eV, with 2 holes between them for every 44 atoms."]}, "run_times": {"this_property": ["r²SCAN+rVV10 relaxation in a fixed cell, 5 runs (44 atoms, 150 k-points, spin-polarised): from 54 s (1 step) to 2.1 min (5 steps) on 16 vCPUs (AMD EPYC), summing to 7.9 min."]}}